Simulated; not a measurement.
{"molecule": "Si(NMe2)(OMe)3", "what": "The cross section and rate for the ionisation of (dimethylamino)trimethoxysilane by electrons, with its polarisability, in the gas", "formula": "C5H15NO3Si", "ligands": {"NMe2": "dimethylamido", "OMe": "methoxo"}, "about": "Each species is calculated as one molecule in vacuum, in its lowest form found. Molecules are chosen to fill series, and some have never been made.", "series": ["The ions of Si(OMe)3X, in the gas", "The ions of Si(NMe2)X3, in the gas", "The ions of Si(NMe2)₄₋ₙ(OMe)ₙ, in the gas", "The ions of Si(NMe2)(OMe)ₙ, in the gas"], "method": {"structure": "The lowest form found of the neutral, a singlet, from starts that the learned potential OrbMol-v2 proposed. It was relaxed in ωB97X-D3(BJ), in PySCF.", "cross_section": "The binary-encounter-Bethe (BEB) model of Kim and Rudd (Phys. Rev. A 50, 3954), a formula with no fitted constant, on the binding and kinetic energies of Hartree–Fock orbitals from PySCF 2.15.1. Those are in def2-TZVP. The level with the largest share (99%) of the orbital that ωB97X-D3(BJ)'s ion lacks is moved to ωB97M-V's vertical ionisation energy, as is any that lies above that, and the others keep Hartree–Fock's energies, which are often too deep. The rates depend strongly on those levels, so they're rougher than the peak. It's the total over all the ions that a collision gives, but leaves out excitation followed by autoionisation. Orbitals of like energies are listed together. Atoms beyond Ne have that basis uncontracted, and SBKJC core potentials, after Huo and Kim (Chem. Phys. Lett. 319, 576). Ionisation from those cores is left out.", "on_G₀W₀'s_levels": "The same sum, on ωB97X-D3(BJ)'s orbitals in that basis, with their binding energies from PySCF's G₀W₀ (density-fitted, by analytic continuation), and with no level moved. Each estimates a band of the photoelectron spectrum, without spin–orbit coupling, though beyond about 20 eV a real band often breaks up into satellites. Levels that DFT puts deeper than 40 eV only keep DFT's energies, and are marked so. A level's make-up is Löwdin's, in the free atoms' orbitals.", "dipole_and_polarisability": "ωB97M-V without its VV10 term, in PySCF, with all electrons in x2c-TZVPPall and diffuse functions. The polarisability is the electronic part alone, from the dipole in small static fields."}, "checks_against_measurements": ["On 13 measured peak cross sections of main-group molecules (etchants, CO2 and halides of Si, Ga, Ge and Sn), BEB on Hartree–Fock's levels is off by a mean of 1.54 Å² (20.6%), and it misses the limits that were set beforehand (20% in values, 50% in their differences, and 85% of those with the right sign). Its mean signed error is -9.8%, and its largest is 3.71 Å². Its differences between related molecules are 38% off, and 10 of the 11 that are clearly not zero have the right sign. On those 13, BEB on G₀W₀'s levels is off by 22.7%, and misses the limits too. On 7 more (alcohols, oxides of nitrogen and C2H2), which are too few to judge, the two are off by 12.5% and 20.6%, or 16.1% and 19.5% with a rough value for SiMe4.", "The rates, and the cross sections away from the peak, aren't checked.", "On 240 measured photoelectron bands up to 20 eV, of 50 small closed-shell molecules with no metal (matched in order), G₀W₀ is off by a mean of 0.24 eV (1.6%) and at most 1.0 eV, which passes the limit of 3% that was set beforehand. On 58 measured first bands of closed shells, many with heavy atoms, G₀W₀ is off by a mean of 0.15 eV (1.3%) and at most 0.5 eV, which passes the limit of 3% that was set beforehand. Radicals' aren't checked.", "On 16 measured polarisabilities (of hydrides, halides, three metallocenes and OsO4), ωB97M-V is off by a mean of 0.31 Å³ (3.6%), which passes the limit of 6% that was set beforehand, as do its trends. It had no case like this one, so this counts as unchecked."], "vertical_ionisation_energy_eV": {"ωB97M-V": 8.43, "PBE0-D3(BJ)": 8.22, "r²SCAN-D4": 8.04, "B2GP-PLYP-D3(BJ)": 8.41}, "Hartree–Fock_orbitals_[binding_eV,kinetic_eV,electrons]": [[9.7, 43.0, 2, "moved to the ionisation energy"], [12.1, 53.1, 4], [12.6, 49.9, 4], [13.0, 48.0, 2], [13.2, 43.2, 2], [14.0, 35.1, 4], [14.6, 27.6, 2], [16.0, 40.0, 6], [16.3, 40.0, 2], [16.7, 35.5, 6], [17.2, 33.2, 2], [18.0, 40.1, 4], [18.1, 35.6, 2], [19.5, 40.9, 2], [23.1, 38.2, 2], [25.0, 41.1, 6], [25.8, 36.8, 2], [32.5, 47.1, 2], [36.3, 70.6, 4], [37.2, 64.9, 2], [306.5, 436.0, 10], [422.6, 601.8, 2], [558.9, 794.3, 6]], "BEB_cross_section_Å²": {"10 eV": 0.261, "12 eV": 0.589, "15 eV": 1.99, "20 eV": 6.15, "30 eV": 13.5, "50 eV": 20.3, "70 eV": 22.2, "100 eV": 22.2, "200 eV": 18.2, "500 eV": 11.0, "1000 eV": 6.71}, "its_peak": {"eV": 83, "Å²": 22.5}, "BEB_rate_coefficient_for_Maxwellian_electrons_m³_per_s": {"kT = 2 eV": {"value": 4.2e-16, "with_the_methods'_highest_and_lowest_ionisation_energies": [4.2e-16, 5e-16]}, "kT = 3 eV": {"value": 3.3e-15, "with_the_methods'_highest_and_lowest_ionisation_energies": [3.3e-15, 3.6e-15]}, "kT = 5 eV": {"value": 2.3e-14, "with_the_methods'_highest_and_lowest_ionisation_energies": [2.3e-14, 2.4e-14]}, "kT = 10 eV": {"value": 1.3e-13, "with_the_methods'_highest_and_lowest_ionisation_energies": [1.3e-13, 1.4e-13]}}, "on_G₀W₀'s_levels": {"G₀W₀_levels_[binding_eV,kinetic_eV,electrons,make-up]": [[8.8, 45.0, 2, "66% N 2p"], [10.8, 56.7, 4, "72% O 2p"], [11.2, 53.3, 2, "64% O 2p"], [11.5, 53.6, 2, "59% O 2p"], [11.8, 51.8, 2, "57% O 2p"], [12.1, 47.2, 2, "47% O 2p, 22% H 1s"], [13.1, 35.5, 4, "44% C 2p, 30% H 1s"], [13.9, 28.2, 2, "59% C 2p, 38% H 1s"], [15.0, 38.7, 8, "45% C 2p, 24% O 2p"], [15.5, 35.1, 6, "46% C 2p, 22% O 2p"], [15.8, 31.1, 2, "47% C 2p, 22% H 1s"], [16.5, 40.1, 4, "40% O 2p, 32% C 2p"], [16.6, 34.2, 2, "36% C 2p, 23% O 2p"], [17.9, 40.6, 2, "32% O 2p, 26% C 2p"], [20.6, 39.4, 2, "29% H 1s, 25% C 2s"], [22.3, 44.0, 4, "38% C 2s, 32% H 1s"], [22.9, 39.0, 4, "42% C 2s, 28% H 1s"], [27.7, 47.9, 2, "45% N 2s, 23% C 2s"], [30.8, 70.9, 4, "66% O 2s"], [31.6, 64.2, 2, "62% O 2s"], [280.4, 435.6, 10, "99% C 1s", "DFT's"], [391.6, 601.3, 2, "100% N 1s", "DFT's"], [522.6, 793.8, 6, "100% O 1s", "DFT's"]], "BEB_cross_section_Å²": {"10 eV": 0.181, "12 eV": 0.765, "15 eV": 2.76, "20 eV": 8.06, "30 eV": 16.3, "50 eV": 23.5, "70 eV": 25.4, "100 eV": 25.1, "200 eV": 20.4, "500 eV": 12.2, "1000 eV": 7.41}, "its_peak": {"eV": 80, "Å²": 25.5}, "BEB_rate_coefficient_for_Maxwellian_electrons_m³_per_s": {"kT = 2 eV": 5e-16, "kT = 3 eV": 4.2e-15, "kT = 5 eV": 2.9e-14, "kT = 10 eV": 1.6e-13}, "agreement": "Its first level, at 8.76 eV, is 4% above ωB97M-V's vertical ionisation energy. Its peak is 14% above that on Hartree–Fock's levels, and its rate at kT = 3 eV is 29% above theirs."}, "in_ωB97M-V": {"dipole_moment_D": 0.89, "mean_polarisability_Å³": 15.7}, "atoms_in_ωB97X-D3(BJ)_Å": "Si 0.000 0.000 0.000; C -0.251 2.583 -0.950; N -0.887 1.342 -0.549; C -2.277 1.238 -0.948; H -0.252 2.709 -2.050; H -0.777 3.451 -0.512; H 0.790 2.607 -0.599; H -2.885 2.036 -0.482; H -2.696 0.269 -0.642; H -2.398 1.329 -2.046; C 2.353 -0.221 1.249; O 1.245 0.584 0.878; H 3.052 0.401 1.828; H 2.036 -1.072 1.876; H 2.873 -0.616 0.361; C -0.144 -1.653 -2.088; O 0.660 -0.959 -1.153; H -0.782 -0.959 -2.664; H 0.515 -2.182 -2.793; H -0.792 -2.392 -1.586; C -1.641 -0.528 2.034; O -0.997 -0.984 0.856; H -2.244 -1.354 2.443; H -0.907 -0.215 2.795; H -2.307 0.327 1.826", "run_times": ["ωB97X-D3(BJ) relaxations of a neutral species, with its vibrations, and its single points in four functionals and with spin–orbit coupling, and its ions at that structure, its Hartree–Fock orbitals and its dipole in small fields, in PySCF (25 atoms): 1,896 s on 8 vCPUs (AMD EPYC).", "ωB97X-D3(BJ) single points of a neutral and its cation, with the neutral's Hartree–Fock orbitals and G0W0 levels, in PySCF (25 atoms): 247 s on 8 vCPUs (Intel Xeon)."]}